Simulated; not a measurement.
{"material": "MoSi₂ on AlAs(001)", "family": "semiconductors under one contact", "design": {"semiconductor": "AlAs", "face": "(001)", "contact": "MoSi2"}, "name": "MoSi₂ on AlAs(001)", "semiconductor": "AlAs", "semiconductor_face": "(001)", "contact": "MoSi2", "contact_structure": "MoSi₂ type", "contact_space_group": "I4/mmm", "spin": "none, so any magnetic order is left out", "terminating_element": null, "segregated_element": null, "method": "Periodic cells of alternating semiconductor and contact, each with two interfaces and its own orientation of the contact, which takes the strain. The learned potential PET-MAD chose each cell's endings and arrangement. Our DFT code then relaxed all but the semiconductor's middle in r²SCAN (PAW, 480 eV). A barrier joins r²SCAN's Fermi level to the bulk's HSE06 band edges through the electrostatic potential in that middle, with spin–orbit coupling in the valence edge. It and the interface energy are means of the cell's two interfaces. The interface energy is against the bulk semiconductor and the strained contact, whose strain energy is the learned potential's, at the chemical potentials given, which are in the middle of any range that is left free, and against the pure element for any added atoms. That with no reservoir has each cell at the potentials that favour it least, of those that the two crystals allow. A relaxation has settled once its forces are under 0.12 eV/Å and the next step promises under 0.03 eV, or once they are under 0.35 eV/Å and two steps have gained under 0.03 eV.", "check_against_measurements": {"summary": "The calculated electron barriers were compared with 84 published values, for cleanly laid metals and a few silicides on 16 semiconductors, and their difference between two semiconductors under one contact was 0.42 eV off (root mean square), or 0.38 eV without two partly finished cases. Diamond, SiC, GaN and ZnO were then set aside, as their barriers had been 0.6 to 1.2 eV off in separate checks of changing the contact, and on the other eleven it was 0.30 eV off, against 0.58 eV for predicting none, with barriers that were 0.16 eV too low on average, and nearly 0.4 eV on ZnS, ZnTe and CdTe. The difference between two contacts on one III–V crystal was worse than predicting none, and so was that between two nitrides or other such compounds on Si or Ge. On Ge, counting a later comparison, six of the seven contacts that were calculated under 0.35 eV measure 0.49 to 0.60. The ordered alloys, InAs, GaSb, AlSb, AlP, BP, BAs, BeTe, CdSe, the polar faces of CdS, compound contacts on any of these but Si and Ge, hole barriers, interface energies and the effect of changing the face are unchecked.", "properties": {"electron barrier": {"bar": "missed, with an error in a change of 0.42 eV, against a bar of 0.40 and 1.50 for predicting no change, once two partly finished cases are counted", "least_change_taken_as_resolved": "0.45 eV"}}, "failed": {"a barrier's change between two contacts on one III–V crystal": "an error in a change of 0.22 eV, against a bar of 0.40 and 0.17 for predicting no change", "a barrier's change between two nitrides or other such compounds on Si or Ge": "an error in a change of 0.36 eV, against a bar of 0.40 and 0.26 for predicting no change"}}, "notes": ["arsenic's chemical potential is against its layers as r²SCAN relaxed them, which lie much further apart than in grey arsenic", "every interface is clean and at 0 K; the search lets the outer 3 to 4 Å of each crystal mix, which for a reactive metal can take up most or all of the contact, as that may be only 11 Å thick", "the search is short and can miss the lowest arrangement, and the barriers have no image lowering or band bending", "the k-mesh is shifted to leave out the zone's centre, so states at a band's very edge aren't sampled; a negative barrier means that the Fermi level lies in the band, and its size is rough", "VASP supplied the band edges' small steps from the k-mesh to the true extrema, and the spin–orbit shift"], "electron_barrier_eV": 0.91, "hole_barrier_eV": 1.08, "hse06_band_gap_eV": 1.99, "interface_energy_J_per_m2": 2.19, "interface_energy_with_no_reservoir_J_per_m2": 2.49, "values_are": "means over the cells", "cells_without_a_result": 0, "barrier_standard_error_eV": 0.18, "barrier_standard_error_is": "from the difference between a cell's two interfaces", "chemical_potentials_against_the_elements_eV": {"Al": -0.63, "As": -0.63, "Mo": -0.71, "Si": -0.35}, "cells": [{"contact_face": "(001)", "contact_strains_percent": [-0.9, -0.9], "area_angstrom2": 80.6, "formula": "Al38As35Mo32Si60", "electron_barrier_eV": 0.92, "hole_barrier_eV": 1.07, "interface_energy_J_per_m2": 2.26, "rough_electron_barriers_at_the_semiconductors_upper_and_lower_faces_from_the_field_in_its_middle_eV": [0.86, 0.98], "k_mesh": [4, 4, 1], "largest_force_eV_per_angstrom": 0.058, "relaxation_settled": true, "thickest_mixed_layer_angstrom": 0.0, "contact_atoms": 92, "contact_atoms_over_3.6_angstrom_from_the_semiconductors": 62, "structure_from_the_learned_potential": {"lattice_angstrom": [[4.014, 8.028, 0.0], [-8.028, 4.014, 0.0], [-4.004, 0.999, 36.147]], "species": ["Si", "Si", "Si", "Si", "Si", "Si", "Si", "Si", "Mo", "Mo", "Mo", "Mo", "Mo", "Mo", "Mo", "Mo", "Si", "Si", "Si", "Si", "Si", "Si", "Al", "Al", "Al", "Al", "Al", "As", "As", "As", "As", "As", "Al", "Al", "Al", "Al", "Al", "As", "As", "As", "As", "As", "Al", "Al", "Al", "Al", "Al", "As", "As", "As", "As", "As", "Al", "Al", "Al", "Al", "Al", "As", "As", "As", "As", "As", "Al", "Al", "Al", "Al", "Al", "As", "As", "As", "As", "As", "Al", "Al", "Al", "Al", "Al", "As", "As", "As", "As", "As", "Al", "Al", "Al", "Al", "Al", "As", "As", "As", "As", "As", "Al", "Al", "Al", "Si", "Si", "Si", "Si", "Si", "Si", "Mo", "Mo", "Mo", "Mo", "Mo", "Mo", "Mo", "Mo", "Si", "Si", "Si", "Si", "Si", "Si", "Si", "Si", "Si", "Si", "Si", "Si", "Si", "Si", "Si", "Si", "Mo", "Mo", "Mo", "Mo", "Mo", "Mo", "Mo", "Mo", "Si", "Si", "Si", "Si", "Si", "Si", "Si", "Si", "Si", "Si", "Si", "Si", "Si", "Si", "Si", "Si", "Mo", "Mo", "Mo", "Mo", "Mo", "Mo", "Mo", "Mo", "Si", "Si", "Si", "Si", "Si", "Si", "Si", "Si"], "cartesian_positions_angstrom": [[1.012, 6.034, -13.819], [-1.03, 2.017, -13.818], [-0.01, 9.05, -13.805], [-3.038, 8.044, -13.797], [-5.009, 4.02, -13.792], [-4.021, 11.042, -13.803], [-2.034, 5.024, -13.742], [-6.012, 7.042, -13.742], [-0.01, 4.027, -12.619], [-1.003, 7.064, -12.587], [-7.043, 5.002, -12.585], [1.998, 8.041, -12.577], [-4.024, 6.033, -12.519], [-3.033, 2.986, -12.527], [-5.014, 9.082, -12.529], [-2.014, 10.047, -12.448], [0.806, 5.953, -11.301], [-0.819, 2.105, -11.297], [-2.975, 7.898, -11.213], [-0.066, 9.013, -11.233], [-3.962, 11.078, -11.232], [-5.081, 4.174, -11.193], [-6.074, 7.053, -10.951], [-1.968, 5.011, -10.947], [-2.006, 10.02, -9.686], [2.479, 6.018, -9.59], [-2.473, 1.989, -9.579], [-5.868, 4.155, -8.624], [-2.158, 7.861, -8.616], [-2.037, 4.164, -8.549], [-5.994, 7.867, -8.544], [2.003, 8.015, -8.302], [-0.003, 4.012, -7.176], [-7.919, 4.066, -7.103], [-0.118, 7.975, -7.099], [-4.029, 7.97, -7.084], [-3.995, 4.07, -7.087], [-0.011, 10.035, -5.71], [-4.014, 6.018, -5.622], [-4.002, 10.034, -5.71], [0.017, 2.045, -5.686], [-0.017, 5.98, -5.684], [2.007, 6.021, -4.257], [-2.007, 2.007, -4.257], [-2.007, 6.021, -4.257], [-2.007, 10.034, -4.257], [-6.021, 6.021, -4.257], [2.007, 8.028, -2.838], [-2.007, 4.014, -2.838], [-2.007, 8.028, -2.838], [-6.021, 4.014, -2.838], [2.007, 4.014, -2.838], [-4.014, 8.028, -1.419], [4.014, 8.028, -1.419], [0.0, 4.014, -1.419], [0.0, 8.028, -1.419], [-4.014, 4.014, -1.419], [-4.014, 10.034, 0.0], [0.0, 2.007, 0.0], [0.0, 6.021, 0.0], [-4.014, 2.007, 0.0], [-4.014, 6.021, 0.0], [-2.007, 6.021, 1.419], [-2.007, 10.034, 1.419], [-6.021, 6.021, 1.419], [2.007, 6.021, 1.419], [-2.007, 2.007, 1.419], [-2.007, 8.028, 2.838], [-6.021, 4.014, 2.838], [2.007, 4.014, 2.838], [2.007, 8.028, 2.838], [-2.007, 4.014, 2.838], [0.0, 4.014, 4.257], [0.0, 8.028, 4.257], [-4.014, 4.014, 4.257], [-4.014, 8.028, 4.257], [0.0, 0.0, 4.257], [-0.075, 6.0, 5.693], [-3.94, 2.028, 5.692], [-3.979, 6.001, 5.724], [-4.013, 10.034, 5.615], [-0.034, 2.027, 5.726], [-1.984, 10.212, 6.976], [1.984, 5.845, 6.977], [-6.02, 6.021, 7.086], [-2.011, 6.001, 7.269], [-2.007, 2.03, 7.271], [-2.199, 8.256, 8.326], [2.208, 7.799, 8.325], [1.868, 3.948, 8.562], [-5.88, 4.079, 8.561], [-2.003, 4.022, 8.88], [0.007, 8.052, 9.27], [-4.118, 4.866, 10.317], [0.104, 3.171, 10.316], [-2.134, 8.922, 10.672], [2.134, 7.146, 10.671], [-7.029, 4.081, 10.664], [-5.013, 7.974, 10.666], [-3.046, 1.982, 10.707], [-0.963, 6.058, 10.712], [-2.006, 4.021, 11.864], [-4.012, 10.042, 11.944], [-5.068, 2.941, 11.978], [0.002, 8.034, 11.976], [1.059, 5.101, 11.979], [-3.024, 6.997, 11.982], [-0.986, 1.045, 11.983], [-6.017, 6.029, 12.008], [-4.022, 4.973, 13.132], [0.011, 3.065, 13.133], [-3.006, 2.027, 13.225], [-1.004, 6.013, 13.226], [-2.024, 8.999, 13.247], [2.027, 7.07, 13.247], [-7.024, 4.02, 13.24], [-5.012, 8.034, 13.242], [-6.02, 6.028, 14.534], [-5.021, 3.012, 14.535], [-2.006, 4.021, 14.508], [-0.99, 1.043, 14.53], [-4.014, 10.042, 14.541], [-3.023, 6.999, 14.531], [0.0, 8.035, 14.553], [1.008, 5.029, 14.535], [0.0, 3.029, 15.837], [-7.024, 4.022, 15.844], [-4.011, 5.013, 15.836], [-3.007, 2.02, 15.837], [2.013, 7.039, 15.843], [-5.016, 8.035, 15.844], [-2.01, 9.031, 15.841], [-1.003, 6.022, 15.837], [-6.02, 6.028, 17.12], [-5.017, 3.017, 17.118], [-2.005, 4.021, 17.119], [-1.0, 1.017, 17.118], [-4.013, 10.042, 17.122], [-3.012, 7.025, 17.117], [0.001, 8.035, 17.122], [1.005, 5.026, 17.12], [0.001, 3.02, 18.444], [-7.024, 4.024, 18.444], [-4.014, 5.023, 18.44], [-3.009, 2.016, 18.445], [2.008, 7.034, 18.443], [-5.018, 8.034, 18.446], [-2.008, 9.037, 18.442], [-1.004, 6.026, 18.444], [-2.0, 4.021, 19.717], [-1.0, 1.011, 19.728], [-6.026, 6.028, 19.717], [-5.019, 3.016, 19.712], [0.003, 8.031, 19.72], [1.002, 5.028, 19.729], [-4.015, 10.047, 19.721], [-3.007, 7.032, 19.712], [-0.0, 3.017, 21.04], [-7.02, 4.03, 21.031], [-4.014, 5.024, 21.018], [-3.005, 2.021, 21.024], [2.008, 7.032, 21.026], [-5.022, 8.029, 21.024], [-2.006, 9.038, 21.027], [-1.008, 6.021, 21.03]]}, "structure_relaxed_in_r2scan": {"lattice_angstrom": [[4.014, 8.028, 0.0], [-8.028, 4.014, 0.0], [-4.01, 1.002, 36.199]], "species": ["Si", "Si", "Si", "Si", "Si", "Si", "Si", "Si", "Mo", "Mo", "Mo", "Mo", "Mo", "Mo", "Mo", "Mo", "Si", "Si", "Si", "Si", "Si", "Si", "Al", "Al", "Al", "Al", "Al", "As", "As", "As", "As", "As", "Al", "Al", "Al", "Al", "Al", "As", "As", "As", "As", "As", "Al", "Al", "Al", "Al", "Al", "As", "As", "As", "As", "As", "Al", "Al", "Al", "Al", "Al", "As", "As", "As", "As", "As", "Al", "Al", "Al", "Al", "Al", "As", "As", "As", "As", "As", "Al", "Al", "Al", "Al", "Al", "As", "As", "As", "As", "As", "Al", "Al", "Al", "Al", "Al", "As", "As", "As", "As", "As", "Al", "Al", "Al", "Si", "Si", "Si", "Si", "Si", "Si", "Mo", "Mo", "Mo", "Mo", "Mo", "Mo", "Mo", "Mo", "Si", "Si", "Si", "Si", "Si", "Si", "Si", "Si", "Si", "Si", "Si", "Si", "Si", "Si", "Si", "Si", "Mo", "Mo", "Mo", "Mo", "Mo", "Mo", "Mo", "Mo", "Si", "Si", "Si", "Si", "Si", "Si", "Si", "Si", "Si", "Si", "Si", "Si", "Si", "Si", "Si", "Si", "Mo", "Mo", "Mo", "Mo", "Mo", "Mo", "Mo", "Mo", "Si", "Si", "Si", "Si", "Si", "Si", "Si", "Si"], "cartesian_positions_angstrom": [[1.032, 6.039, -13.826], [-1.043, 2.008, -13.826], [0.0, 9.046, -13.805], [-3.044, 8.043, -13.799], [-4.996, 4.018, -13.799], [-4.024, 11.041, -13.804], [-2.017, 5.026, -13.772], [-6.021, 7.035, -13.772], [-0.005, 4.023, -12.632], [-0.995, 7.067, -12.579], [-7.044, 4.992, -12.578], [2.002, 8.038, -12.562], [-4.02, 6.029, -12.52], [-3.024, 2.981, -12.514], [-5.015, 9.082, -12.508], [-2.011, 10.043, -12.407], [0.819, 5.939, -11.315], [-0.831, 2.11, -11.315], [-2.974, 7.911, -11.209], [-0.049, 9.045, -11.244], [-3.969, 11.043, -11.241], [-5.068, 4.149, -11.205], [-6.097, 7.064, -10.955], [-1.941, 4.993, -10.954], [-2.002, 10.033, -9.707], [2.448, 6.06, -9.57], [-2.451, 1.964, -9.564], [-5.911, 4.184, -8.629], [-2.118, 7.852, -8.63], [-2.043, 4.163, -8.557], [-5.988, 7.878, -8.555], [2.006, 8.024, -8.234], [-0.002, 4.014, -7.18], [-7.907, 4.056, -7.066], [-0.123, 7.984, -7.066], [-4.013, 7.969, -7.108], [-4.016, 4.073, -7.107], [-0.014, 10.051, -5.703], [-4.014, 6.021, -5.632], [-4.0, 10.017, -5.703], [0.016, 2.05, -5.677], [-0.017, 5.977, -5.677], [2.007, 6.021, -4.257], [-2.007, 2.007, -4.257], [-2.007, 6.021, -4.257], [-2.007, 10.034, -4.257], [-6.021, 6.021, -4.257], [2.007, 8.028, -2.838], [-2.007, 4.014, -2.838], [-2.007, 8.028, -2.838], [-6.021, 4.014, -2.838], [2.007, 4.014, -2.838], [-4.014, 8.028, -1.419], [4.014, 8.028, -1.419], [0.0, 4.014, -1.419], [0.0, 8.028, -1.419], [-4.014, 4.014, -1.419], [-4.014, 10.034, 0.0], [0.0, 2.007, 0.0], [0.0, 6.021, 0.0], [-4.014, 2.007, 0.0], [-4.014, 6.021, 0.0], [-2.007, 6.021, 1.419], [-2.007, 10.034, 1.419], [-6.021, 6.021, 1.419], [2.007, 6.021, 1.419], [-2.007, 2.007, 1.419], [-2.007, 8.028, 2.838], [-6.021, 4.014, 2.838], [2.007, 4.014, 2.838], [2.007, 8.028, 2.838], [-2.007, 4.014, 2.838], [0.0, 4.014, 4.257], [0.0, 8.028, 4.257], [-4.014, 4.014, 4.257], [-4.014, 8.028, 4.257], [0.0, 0.0, 4.257], [-0.062, 6.008, 5.688], [-3.952, 2.021, 5.689], [-3.974, 6.005, 5.698], [-4.014, 10.035, 5.614], [-0.041, 2.024, 5.698], [-1.994, 10.18, 6.989], [1.992, 5.882, 6.99], [-6.021, 6.024, 7.047], [-2.008, 6.0, 7.238], [-2.007, 2.036, 7.24], [-2.245, 8.214, 8.339], [2.248, 7.85, 8.339], [1.878, 3.955, 8.511], [-5.894, 4.079, 8.512], [-2.007, 4.02, 8.803], [0.002, 8.044, 9.261], [-4.136, 4.717, 10.266], [0.121, 3.325, 10.267], [-2.11, 8.86, 10.686], [2.108, 7.21, 10.686], [-7.008, 4.087, 10.637], [-5.037, 7.966, 10.636], [-3.082, 2.003, 10.674], [-0.935, 6.041, 10.676], [-2.007, 4.02, 11.871], [-4.015, 10.042, 11.89], [-5.105, 2.929, 11.994], [-0.0, 8.034, 11.959], [1.09, 5.114, 11.995], [-3.038, 6.976, 11.976], [-0.978, 1.066, 11.976], [-6.022, 6.027, 11.958], [-4.042, 4.944, 13.147], [0.026, 3.098, 13.148], [-3.021, 2.02, 13.215], [-0.994, 6.022, 13.215], [-2.034, 8.977, 13.25], [2.032, 7.093, 13.251], [-7.038, 4.035, 13.237], [-5.006, 8.021, 13.237], [-6.022, 6.028, 14.536], [-5.025, 3.011, 14.543], [-2.008, 4.021, 14.515], [-0.995, 1.046, 14.54], [-4.015, 10.042, 14.555], [-3.021, 6.997, 14.539], [-0.001, 8.035, 14.558], [1.008, 5.032, 14.543], [0.001, 3.026, 15.83], [-7.027, 4.021, 15.848], [-4.017, 5.017, 15.828], [-3.01, 2.019, 15.84], [2.015, 7.039, 15.848], [-5.018, 8.037, 15.847], [-2.017, 9.032, 15.844], [-1.004, 6.023, 15.841], [-6.023, 6.03, 17.13], [-5.02, 3.012, 17.133], [-2.007, 4.021, 17.128], [-1.003, 1.017, 17.135], [-4.015, 10.042, 17.14], [-3.013, 7.028, 17.132], [-0.001, 8.036, 17.133], [1.005, 5.029, 17.135], [-0.0, 3.02, 18.475], [-7.024, 4.022, 18.478], [-4.016, 5.023, 18.471], [-3.011, 2.016, 18.478], [2.007, 7.034, 18.48], [-5.019, 8.035, 18.48], [-2.01, 9.037, 18.477], [-1.006, 6.028, 18.475], [-2.0, 4.022, 19.761], [-1.005, 1.01, 19.769], [-6.03, 6.028, 19.763], [-5.018, 3.014, 19.751], [-0.001, 8.029, 19.771], [1.001, 5.03, 19.769], [-4.015, 10.048, 19.772], [-3.012, 7.032, 19.751], [-0.001, 3.019, 21.082], [-7.021, 4.028, 21.078], [-4.015, 5.024, 21.054], [-3.004, 2.021, 21.072], [2.006, 7.033, 21.07], [-5.026, 8.03, 21.072], [-2.008, 9.039, 21.073], [-1.01, 6.022, 21.078]]}}, {"contact_face": "(112)", "contact_strains_percent": [-0.7, -0.9], "area_angstrom2": 80.6, "formula": "Al38As39Mo28Si51", "electron_barrier_eV": 0.96, "hole_barrier_eV": 1.03, "interface_energy_J_per_m2": 2.29, "depth_of_the_deepest_atom_whose_bonding_differs_from_the_bulks_angstrom": 4.3, "k_mesh": [4, 4, 1], "largest_force_eV_per_angstrom": 0.096, "relaxation_settled": true, "thickest_mixed_layer_angstrom": 0.0, "contact_atoms": 79, "contact_atoms_over_3.6_angstrom_from_the_semiconductors": 50, "structure_from_the_learned_potential": {"lattice_angstrom": [[4.014, 8.028, 0.0], [-8.028, 4.014, 0.0], [1.609, 2.437, 34.866]], "species": ["Si", "Si", "Si", "Si", "Mo", "Mo", "Mo", "Mo", "Si", "Si", "Si", "Si", "Si", "Si", "Si", "Si", "Mo", "Mo", "Mo", "Mo", "Si", "Si", "Si", "As", "As", "As", "As", "As", "Al", "Al", "Al", "Al", "Al", "As", "As", "As", "As", "As", "Al", "Al", "Al", "Al", "Al", "As", "As", "As", "As", "As", "Al", "Al", "Al", "Al", "Al", "As", "As", "As", "As", "As", "Al", "Al", "Al", "Al", "Al", "As", "As", "As", "As", "As", "Al", "Al", "Al", "Al", "Al", "As", "As", "As", "As", "As", "Al", "Al", "Al", "Al", "Al", "As", "As", "As", "As", "As", "Al", "Al", "Al", "Al", "Al", "As", "As", "Al", "As", "As", "Al", "Al", "Mo", "Mo", "Mo", "Mo", "Si", "Si", "Si", "Si", "Si", "Si", "Si", "Si", "Mo", "Mo", "Mo", "Mo", "Si", "Si", "Si", "Si", "Si", "Si", "Si", "Si", "Mo", "Mo", "Mo", "Mo", "Si", "Si", "Si", "Si", "Si", "Si", "Si", "Si", "Mo", "Mo", "Mo", "Mo", "Si", "Si", "Si", "Si", "Si", "Si", "Si", "Si", "Mo", "Mo", "Mo", "Mo", "Si", "Si", "Si", "Si"], "cartesian_positions_angstrom": [[-0.645, 5.847, -15.905], [-2.676, 1.809, -15.854], [-6.694, 3.841, -15.84], [-4.658, 7.823, -15.833], [2.839, 7.85, -15.314], [-1.151, 9.856, -15.274], [0.857, 3.799, -15.274], [-3.167, 5.828, -15.2], [-1.586, 3.796, -14.643], [-3.709, 9.888, -14.56], [0.388, 7.876, -14.461], [-5.679, 5.886, -14.429], [-0.213, 1.756, -14.097], [-4.37, 3.81, -13.981], [1.857, 5.852, -13.981], [-2.155, 7.754, -13.788], [-0.586, 5.767, -13.391], [-2.65, 1.97, -13.282], [-4.693, 7.94, -13.268], [-6.798, 3.81, -13.267], [-1.347, 9.881, -12.791], [0.921, 3.929, -12.641], [-2.654, 4.625, -12.595], [0.051, 1.794, -11.623], [-3.994, 9.973, -11.576], [-4.008, 6.226, -11.372], [-0.011, 6.629, -11.11], [0.015, 9.145, -11.055], [-1.886, 1.956, -10.015], [-5.996, 5.928, -10.006], [2.121, 6.126, -9.994], [-2.167, 9.881, -9.906], [-2.073, 6.207, -9.847], [1.986, 4.013, -8.645], [-2.002, 4.026, -8.663], [-6.02, 3.942, -8.576], [2.1, 8.055, -8.467], [-2.067, 8.058, -8.304], [-0.002, 4.02, -7.177], [-3.996, 3.986, -7.164], [0.043, 8.044, -7.064], [-7.966, 4.024, -7.056], [-4.124, 8.017, -7.048], [0.013, 10.056, -5.678], [-4.028, 5.979, -5.696], [-4.029, 10.036, -5.659], [0.013, 2.042, -5.694], [0.006, 6.001, -5.702], [2.007, 6.021, -4.257], [-2.007, 2.007, -4.257], [-2.007, 6.021, -4.257], [-2.007, 10.034, -4.257], [-6.021, 6.021, -4.257], [2.007, 8.028, -2.838], [-2.007, 4.014, -2.838], [-2.007, 8.028, -2.838], [-6.021, 4.014, -2.838], [2.007, 4.014, -2.838], [-4.014, 8.028, -1.419], [4.014, 8.028, -1.419], [0.0, 4.014, -1.419], [0.0, 8.028, -1.419], [-4.014, 4.014, -1.419], [-4.014, 10.034, 0.0], [0.0, 2.007, 0.0], [0.0, 6.021, 0.0], [-4.014, 2.007, 0.0], [-4.014, 6.021, 0.0], [-2.007, 6.021, 1.419], [-2.007, 10.034, 1.419], [-6.021, 6.021, 1.419], [2.007, 6.021, 1.419], [-2.007, 2.007, 1.419], [-2.007, 8.028, 2.838], [-6.021, 4.014, 2.838], [2.007, 4.014, 2.838], [2.007, 8.028, 2.838], [-2.007, 4.014, 2.838], [0.0, 4.014, 4.257], [0.0, 8.028, 4.257], [-4.014, 4.014, 4.257], [-4.014, 8.028, 4.257], [0.0, 0.0, 4.257], [-0.101, 6.038, 5.521], [-3.945, 2.052, 5.722], [-4.132, 5.992, 5.664], [-3.903, 10.069, 5.757], [0.13, 1.937, 5.729], [1.925, 5.993, 6.772], [-2.089, 6.236, 6.9], [-1.906, 1.95, 7.095], [-5.927, 5.498, 7.325], [-0.877, 10.288, 8.018], [-5.83, 8.002, 8.16], [-1.367, 4.32, 8.272], [-3.724, 10.471, 8.421], [1.787, 7.765, 8.544], [-1.79, 8.001, 8.504], [0.41, 2.313, 9.136], [-3.649, 4.456, 9.183], [-6.111, 4.145, 9.739], [-2.141, 2.174, 9.807], [-0.12, 6.252, 9.868], [-3.995, 8.19, 9.921], [3.442, 8.207, 10.422], [1.502, 4.334, 10.503], [-0.554, 10.271, 10.574], [-2.518, 6.322, 10.618], [-5.115, 6.197, 10.998], [-3.088, 10.186, 11.053], [-1.088, 4.199, 11.087], [0.898, 8.217, 11.124], [0.431, 2.213, 11.762], [-1.555, 8.238, 11.899], [-3.587, 4.208, 11.82], [2.428, 6.222, 11.843], [-6.098, 4.218, 12.371], [-0.068, 6.223, 12.403], [-2.076, 2.213, 12.407], [-4.081, 8.224, 12.431], [3.439, 8.223, 13.072], [1.429, 4.196, 13.092], [-0.576, 10.246, 13.127], [-2.579, 6.217, 13.142], [-5.09, 6.22, 13.753], [-1.07, 4.214, 13.757], [-3.082, 10.25, 13.752], [0.94, 8.24, 13.764], [2.445, 6.234, 14.37], [-1.569, 8.25, 14.405], [0.438, 2.219, 14.366], [-3.575, 4.236, 14.396], [-6.088, 4.222, 15.047], [-2.074, 2.217, 15.058], [-4.082, 8.238, 15.06], [-0.068, 6.229, 15.048], [-2.571, 6.244, 15.723], [1.442, 4.23, 15.698], [-0.565, 10.258, 15.718], [3.453, 8.246, 15.698], [-3.059, 10.268, 16.366], [0.944, 8.266, 16.355], [-5.072, 6.253, 16.358], [-1.061, 4.247, 16.356], [-3.574, 4.234, 17.022], [0.438, 2.224, 17.016], [-1.564, 8.26, 17.063], [2.454, 6.245, 17.006], [-0.058, 6.256, 17.645], [-4.066, 8.264, 17.674], [-2.07, 2.243, 17.657], [-6.064, 4.244, 17.667], [-0.549, 10.289, 18.377], [3.472, 8.266, 18.302], [-2.557, 6.274, 18.33], [1.45, 4.252, 18.255]]}, "structure_relaxed_in_r2scan": {"lattice_angstrom": [[4.014, 8.028, 0.0], [-8.028, 4.014, 0.0], [1.624, 2.241, 34.773]], "species": ["Si", "Si", "Si", "Si", "Mo", "Mo", "Mo", "Mo", "Si", "Si", "Si", "Si", "Si", "Si", "Si", "Si", "Mo", "Mo", "Mo", "Mo", "Si", "Si", "Si", "As", "As", "As", "As", "As", "Al", "Al", "Al", "Al", "Al", "As", "As", "As", "As", "As", "Al", "Al", "Al", "Al", "Al", "As", "As", "As", "As", "As", "Al", "Al", "Al", "Al", "Al", "As", "As", "As", "As", "As", "Al", "Al", "Al", "Al", "Al", "As", "As", "As", "As", "As", "Al", "Al", "Al", "Al", "Al", "As", "As", "As", "As", "As", "Al", "Al", "Al", "Al", "Al", "As", "As", "As", "As", "As", "Al", "Al", "Al", "Al", "Al", "As", "As", "Al", "As", "As", "Al", "Al", "Mo", "Mo", "Mo", "Mo", "Si", "Si", "Si", "Si", "Si", "Si", "Si", "Si", "Mo", "Mo", "Mo", "Mo", "Si", "Si", "Si", "Si", "Si", "Si", "Si", "Si", "Mo", "Mo", "Mo", "Mo", "Si", "Si", "Si", "Si", "Si", "Si", "Si", "Si", "Mo", "Mo", "Mo", "Mo", "Si", "Si", "Si", "Si", "Si", "Si", "Si", "Si", "Mo", "Mo", "Mo", "Mo", "Si", "Si", "Si", "Si"], "cartesian_positions_angstrom": [[-0.645, 5.88, -15.861], [-2.691, 1.831, -15.817], [-6.685, 3.86, -15.82], [-4.658, 7.849, -15.802], [2.846, 7.872, -15.271], [-1.175, 9.876, -15.212], [0.85, 3.825, -15.235], [-3.177, 5.847, -15.156], [-1.597, 3.81, -14.594], [-3.727, 9.9, -14.501], [0.415, 7.881, -14.36], [-5.696, 5.908, -14.354], [-0.23, 1.804, -14.056], [-4.367, 3.859, -13.925], [1.855, 5.827, -13.971], [-2.156, 7.758, -13.776], [-0.6, 5.77, -13.379], [-2.7, 1.981, -13.215], [-4.67, 7.933, -13.237], [-6.831, 3.822, -13.232], [-1.3, 9.939, -12.771], [0.932, 3.942, -12.6], [-2.622, 4.588, -12.528], [0.075, 1.769, -11.602], [-3.935, 9.972, -11.545], [-4.026, 6.21, -11.349], [-0.009, 6.517, -11.06], [-0.004, 9.035, -11.044], [-1.945, 2.028, -10.105], [-5.965, 5.933, -9.95], [2.153, 6.123, -9.962], [-2.132, 9.865, -9.865], [-2.097, 6.184, -9.819], [1.995, 4.02, -8.606], [-2.011, 4.017, -8.639], [-6.019, 3.933, -8.548], [2.097, 8.113, -8.506], [-2.064, 8.038, -8.274], [-0.005, 4.024, -7.167], [-3.996, 3.981, -7.149], [0.063, 8.04, -7.07], [-7.986, 4.031, -7.066], [-4.122, 8.015, -7.024], [0.013, 10.047, -5.67], [-4.026, 5.974, -5.679], [-4.032, 10.048, -5.655], [0.011, 2.042, -5.686], [0.007, 6.005, -5.693], [2.007, 6.021, -4.257], [-2.007, 2.007, -4.257], [-2.007, 6.021, -4.257], [-2.007, 10.034, -4.257], [-6.021, 6.021, -4.257], [2.007, 8.028, -2.838], [-2.007, 4.014, -2.838], [-2.007, 8.028, -2.838], [-6.021, 4.014, -2.838], [2.007, 4.014, -2.838], [-4.014, 8.028, -1.419], [4.014, 8.028, -1.419], [0.0, 4.014, -1.419], [0.0, 8.028, -1.419], [-4.014, 4.014, -1.419], [-4.014, 10.034, 0.0], [0.0, 2.007, 0.0], [0.0, 6.021, 0.0], [-4.014, 2.007, 0.0], [-4.014, 6.021, 0.0], [-2.007, 6.021, 1.419], [-2.007, 10.034, 1.419], [-6.021, 6.021, 1.419], [2.007, 6.021, 1.419], [-2.007, 2.007, 1.419], [-2.007, 8.028, 2.838], [-6.021, 4.014, 2.838], [2.007, 4.014, 2.838], [2.007, 8.028, 2.838], [-2.007, 4.014, 2.838], [0.0, 4.014, 4.257], [0.0, 8.028, 4.257], [-4.014, 4.014, 4.257], [-4.014, 8.028, 4.257], [0.0, 0.0, 4.257], [-0.155, 6.054, 5.541], [-3.921, 2.033, 5.69], [-4.076, 6.009, 5.697], [-3.916, 10.055, 5.738], [0.177, 1.961, 5.708], [1.904, 6.086, 6.724], [-2.065, 6.194, 7.049], [-1.875, 1.93, 7.04], [-5.879, 5.489, 7.32], [-0.82, 10.298, 7.969], [-6.037, 8.133, 8.199], [-1.346, 4.236, 8.285], [-3.624, 10.33, 8.382], [1.794, 7.783, 8.497], [-1.708, 8.034, 8.664], [0.436, 2.155, 9.108], [-3.64, 4.429, 9.138], [-6.073, 4.069, 9.699], [-2.11, 2.124, 9.742], [0.024, 6.111, 9.806], [-4.012, 8.07, 9.835], [3.471, 8.105, 10.37], [1.512, 4.17, 10.558], [-0.502, 10.198, 10.494], [-2.446, 6.171, 10.552], [-5.08, 6.069, 10.95], [-3.084, 10.079, 10.967], [-1.025, 4.085, 11.032], [0.964, 8.11, 11.073], [0.461, 2.097, 11.729], [-1.506, 8.132, 11.727], [-3.529, 4.091, 11.761], [2.468, 6.108, 11.792], [-6.063, 4.094, 12.324], [-0.028, 6.104, 12.347], [-2.033, 2.09, 12.368], [-4.034, 8.095, 12.353], [3.475, 8.107, 13.032], [1.476, 4.084, 13.075], [-0.541, 10.126, 13.062], [-2.543, 6.103, 13.063], [-5.049, 6.097, 13.686], [-1.038, 4.098, 13.7], [-3.042, 10.116, 13.677], [0.963, 8.117, 13.7], [2.474, 6.1, 14.317], [-1.543, 8.116, 14.337], [0.47, 2.093, 14.326], [-3.546, 4.103, 14.337], [-6.061, 4.087, 14.994], [-2.048, 2.086, 15.009], [-4.053, 8.105, 15.014], [-0.041, 6.096, 15.002], [-2.547, 6.104, 15.654], [1.469, 4.092, 15.648], [-0.545, 10.112, 15.658], [3.476, 8.103, 15.639], [-3.044, 10.114, 16.311], [0.962, 8.11, 16.302], [-5.056, 6.098, 16.292], [-1.044, 4.093, 16.296], [-3.556, 4.077, 16.965], [0.453, 2.079, 16.974], [-1.544, 8.103, 17.011], [2.468, 6.09, 16.961], [-0.05, 6.093, 17.6], [-4.046, 8.097, 17.618], [-2.056, 2.078, 17.594], [-6.059, 4.084, 17.606], [-0.535, 10.112, 18.331], [3.474, 8.101, 18.256], [-2.554, 6.101, 18.276], [1.469, 4.075, 18.216]]}}, {"contact_face": "(101)", "contact_strains_percent": [0.3, -5.0], "area_angstrom2": 64.4, "formula": "Al32As28Mo25Si50", "electron_barrier_eV": 0.86, "hole_barrier_eV": 1.13, "interface_energy_J_per_m2": 2.03, "rough_electron_barriers_at_the_semiconductors_upper_and_lower_faces_from_the_field_in_its_middle_eV": [0.31, 1.41], "k_mesh": [4, 4, 1], "largest_force_eV_per_angstrom": 0.082, "relaxation_settled": true, "thickest_mixed_layer_angstrom": 0.0, "contact_atoms": 75, "contact_atoms_over_3.6_angstrom_from_the_semiconductors": 54, "structure_from_the_learned_potential": {"lattice_angstrom": [[-8.028, 0.0, 0.0], [-4.014, -8.028, 0.0], [-1.94, -1.98, 36.812]], "species": ["Si", "Si", "Si", "Si", "Si", "Si", "Si", "Si", "Si", "Si", "Mo", "Mo", "Mo", "Mo", "Mo", "Si", "Si", "Si", "Si", "Si", "Al", "Al", "Al", "Al", "As", "As", "As", "As", "Al", "Al", "Al", "Al", "As", "As", "As", "As", "Al", "Al", "Al", "Al", "As", "As", "As", "As", "Al", "Al", "Al", "Al", "As", "As", "As", "As", "Al", "Al", "Al", "Al", "As", "As", "As", "As", "Al", "Al", "Al", "Al", "As", "As", "As", "As", "Al", "Al", "Al", "Al", "As", "As", "As", "As", "Al", "Al", "Al", "Al", "Si", "Si", "Si", "Si", "Si", "Mo", "Mo", "Mo", "Mo", "Mo", "Si", "Si", "Si", "Si", "Si", "Si", "Si", "Si", "Si", "Si", "Mo", "Mo", "Mo", "Mo", "Mo", "Si", "Si", "Si", "Si", "Si", "Si", "Si", "Si", "Si", "Si", "Mo", "Mo", "Mo", "Mo", "Mo", "Si", "Si", "Si", "Si", "Si", "Si", "Si", "Si", "Si", "Si", "Mo", "Mo", "Mo", "Mo", "Mo"], "cartesian_positions_angstrom": [[-5.183, -4.424, -14.504], [-5.183, -7.649, -14.503], [-9.193, -2.826, -14.473], [-5.179, -1.22, -14.472], [-9.192, -6.038, -14.458], [-3.467, -6.035, -13.518], [-7.472, -4.422, -13.478], [-7.472, -7.649, -13.478], [-3.452, -2.827, -13.474], [-7.466, -1.219, -13.474], [-5.767, -6.036, -12.627], [-1.726, -1.232, -12.568], [-5.739, -2.814, -12.568], [-9.764, -4.448, -12.542], [-9.765, -7.627, -12.539], [-4.116, -7.584, -11.588], [-4.116, -4.494, -11.578], [-8.043, -6.035, -11.542], [-8.063, -2.802, -11.538], [-4.048, -1.244, -11.538], [-10.344, -5.999, -10.159], [-6.006, -2.144, -9.97], [-2.0, -1.884, -9.969], [-5.922, -6.026, -9.97], [-6.04, -0.005, -8.618], [-2.025, -4.0, -8.596], [-5.998, -7.98, -8.462], [-6.0, -4.071, -8.46], [-8.065, -8.016, -7.132], [-8.062, -4.024, -7.123], [-7.986, -0.002, -7.087], [-3.976, -4.011, -7.08], [-3.999, -6.022, -5.667], [-8.043, -6.023, -5.686], [-8.027, -2.02, -5.684], [-4.015, -1.991, -5.685], [-6.021, -2.007, -4.257], [-2.007, -2.007, -4.257], [-6.021, -6.021, -4.257], [-10.034, -6.021, -4.257], [-10.034, -8.028, -2.838], [-6.021, -8.028, -2.838], [-6.021, -4.014, -2.838], [-2.007, -4.014, -2.838], [-4.014, -4.014, -1.419], [-8.028, -4.014, -1.419], [-4.014, -8.028, -1.419], [-4.014, 0.0, -1.419], [-4.014, -2.007, 0.0], [-8.028, -2.007, 0.0], [-4.014, -6.021, 0.0], [-8.028, -6.021, 0.0], [-10.034, -6.021, 1.419], [-6.021, -6.021, 1.419], [-6.021, -2.007, 1.419], [-2.007, -2.007, 1.419], [-2.007, -4.014, 2.838], [-6.021, -4.014, 2.838], [-6.021, 0.0, 2.838], [-2.007, 0.0, 2.838], [-8.028, -8.028, 4.257], [-4.014, -8.028, 4.257], [-4.014, -4.014, 4.257], [-8.028, -4.014, 4.257], [-8.046, -6.006, 5.706], [-3.996, -6.021, 5.676], [-4.032, -2.022, 5.706], [-8.012, -2.007, 5.676], [-5.999, -5.969, 7.062], [-1.987, -2.054, 7.066], [-10.06, -6.004, 7.143], [-6.047, -2.018, 7.141], [-6.084, -8.024, 8.405], [-10.045, -8.026, 8.581], [-5.91, -4.011, 8.588], [-9.92, -4.014, 8.593], [-4.156, -8.024, 9.88], [-7.919, -8.029, 10.061], [-3.88, -3.578, 10.078], [-7.89, -4.464, 10.085], [-5.89, -6.373, 11.447], [-1.877, -1.653, 11.448], [-10.032, -8.026, 11.504], [-6.009, -3.196, 11.522], [-10.022, -4.824, 11.524], [-8.273, -6.413, 12.278], [-4.26, -1.61, 12.278], [-4.272, -8.026, 12.431], [-4.271, -4.796, 12.436], [-8.284, -3.228, 12.44], [-6.569, -8.024, 13.312], [-6.572, -1.605, 13.372], [-10.586, -6.415, 13.371], [-6.569, -4.835, 13.371], [-2.556, -3.184, 13.371], [-8.856, -8.022, 14.297], [-8.865, -4.809, 14.33], [-4.851, -3.208, 14.33], [-0.837, -1.594, 14.35], [-4.851, -6.423, 14.35], [-7.144, -3.209, 15.36], [-3.13, -4.81, 15.359], [-7.154, -6.425, 15.334], [-11.151, -8.024, 15.352], [-3.14, -1.594, 15.335], [-9.44, -3.205, 16.344], [-5.426, -4.811, 16.344], [-9.438, -6.417, 16.341], [-5.425, -8.022, 16.344], [-5.424, -1.598, 16.341], [-3.696, -3.202, 17.33], [-7.71, -4.811, 17.33], [-3.694, -6.414, 17.331], [-7.711, -8.02, 17.33], [-7.708, -1.599, 17.331], [-5.988, -3.205, 18.324], [-10.002, -4.81, 18.323], [-5.99, -6.417, 18.318], [-10.003, -8.021, 18.32], [-1.976, -1.598, 18.318], [-8.277, -3.203, 19.333], [-4.263, -4.809, 19.333], [-8.28, -6.413, 19.333], [-4.261, -8.02, 19.333], [-4.266, -1.598, 19.333], [-2.533, -3.204, 20.322], [-6.547, -4.804, 20.323], [-10.561, -6.413, 20.326], [-6.548, -8.018, 20.317], [-6.547, -1.595, 20.326], [-4.831, -3.206, 21.295], [-8.844, -4.804, 21.295], [-4.827, -6.415, 21.292], [-8.849, -8.019, 21.283], [-0.813, -1.596, 21.292]]}, "structure_relaxed_in_r2scan": {"lattice_angstrom": [[-8.028, 0.0, 0.0], [-4.014, -8.028, 0.0], [-1.998, -1.981, 36.898]], "species": ["Si", "Si", "Si", "Si", "Si", "Si", "Si", "Si", "Si", "Si", "Mo", "Mo", "Mo", "Mo", "Mo", "Si", "Si", "Si", "Si", "Si", "Al", "Al", "Al", "Al", "As", "As", "As", "As", "Al", "Al", "Al", "Al", "As", "As", "As", "As", "Al", "Al", "Al", "Al", "As", "As", "As", "As", "Al", "Al", "Al", "Al", "As", "As", "As", "As", "Al", "Al", "Al", "Al", "As", "As", "As", "As", "Al", "Al", "Al", "Al", "As", "As", "As", "As", "Al", "Al", "Al", "Al", "As", "As", "As", "As", "Al", "Al", "Al", "Al", "Si", "Si", "Si", "Si", "Si", "Mo", "Mo", "Mo", "Mo", "Mo", "Si", "Si", "Si", "Si", "Si", "Si", "Si", "Si", "Si", "Si", "Mo", "Mo", "Mo", "Mo", "Mo", "Si", "Si", "Si", "Si", "Si", "Si", "Si", "Si", "Si", "Si", "Mo", "Mo", "Mo", "Mo", "Mo", "Si", "Si", "Si", "Si", "Si", "Si", "Si", "Si", "Si", "Si", "Mo", "Mo", "Mo", "Mo", "Mo"], "cartesian_positions_angstrom": [[-5.172, -4.429, -14.533], [-5.173, -7.651, -14.535], [-9.184, -2.831, -14.51], [-5.17, -1.223, -14.508], [-9.181, -6.042, -14.496], [-3.459, -6.034, -13.558], [-7.474, -4.425, -13.506], [-7.474, -7.645, -13.505], [-3.455, -2.828, -13.505], [-7.469, -1.216, -13.511], [-5.771, -6.037, -12.653], [-1.748, -1.231, -12.615], [-5.762, -2.815, -12.614], [-9.78, -4.443, -12.599], [-9.782, -7.635, -12.593], [-4.086, -7.572, -11.659], [-4.082, -4.505, -11.643], [-8.072, -6.037, -11.547], [-8.084, -2.775, -11.587], [-4.071, -1.269, -11.576], [-10.229, -5.996, -10.164], [-6.05, -2.088, -9.971], [-2.043, -1.922, -9.966], [-6.026, -6.02, -9.958], [-6.043, 0.019, -8.584], [-2.022, -4.017, -8.565], [-6.001, -7.998, -8.468], [-6.0, -4.038, -8.47], [-8.064, -8.019, -7.113], [-8.057, -4.016, -7.106], [-7.994, -0.001, -7.082], [-3.981, -4.007, -7.078], [-4.003, -6.019, -5.66], [-8.037, -6.019, -5.673], [-8.027, -2.012, -5.668], [-4.016, -1.993, -5.669], [-6.021, -2.007, -4.257], [-2.007, -2.007, -4.257], [-6.021, -6.021, -4.257], [-10.034, -6.021, -4.257], [-10.034, -8.028, -2.838], [-6.021, -8.028, -2.838], [-6.021, -4.014, -2.838], [-2.007, -4.014, -2.838], [-4.014, -4.014, -1.419], [-8.028, -4.014, -1.419], [-4.014, -8.028, -1.419], [-4.014, 0.0, -1.419], [-4.014, -2.007, 0.0], [-8.028, -2.007, 0.0], [-4.014, -6.021, 0.0], [-8.028, -6.021, 0.0], [-10.034, -6.021, 1.419], [-6.021, -6.021, 1.419], [-6.021, -2.007, 1.419], [-2.007, -2.007, 1.419], [-2.007, -4.014, 2.838], [-6.021, -4.014, 2.838], [-6.021, 0.0, 2.838], [-2.007, 0.0, 2.838], [-8.028, -8.028, 4.257], [-4.014, -8.028, 4.257], [-4.014, -4.014, 4.257], [-8.028, -4.014, 4.257], [-8.042, -6.008, 5.696], [-3.993, -6.024, 5.667], [-4.028, -2.019, 5.697], [-8.007, -2.003, 5.668], [-5.996, -5.986, 7.046], [-1.983, -2.041, 7.046], [-10.053, -6.006, 7.122], [-6.039, -2.018, 7.122], [-6.06, -8.027, 8.408], [-10.012, -8.026, 8.556], [-5.921, -4.027, 8.544], [-9.933, -3.999, 8.546], [-4.122, -8.023, 9.889], [-7.903, -8.023, 10.081], [-3.904, -3.685, 10.066], [-7.915, -4.342, 10.069], [-5.871, -6.373, 11.526], [-1.858, -1.644, 11.528], [-9.99, -8.022, 11.55], [-5.974, -3.206, 11.578], [-9.988, -4.808, 11.58], [-8.242, -6.398, 12.262], [-4.229, -1.619, 12.264], [-4.246, -8.023, 12.421], [-4.248, -4.796, 12.448], [-8.262, -3.222, 12.448], [-6.571, -8.022, 13.381], [-6.556, -1.608, 13.418], [-10.57, -6.409, 13.417], [-6.563, -4.826, 13.432], [-2.55, -3.191, 13.433], [-8.839, -8.021, 14.328], [-8.844, -4.796, 14.365], [-4.83, -3.219, 14.365], [-0.821, -1.595, 14.374], [-4.835, -6.419, 14.374], [-7.133, -3.2, 15.37], [-3.119, -4.818, 15.37], [-7.149, -6.423, 15.341], [-11.143, -8.022, 15.35], [-3.136, -1.593, 15.341], [-9.442, -3.205, 16.394], [-5.429, -4.81, 16.394], [-9.44, -6.418, 16.393], [-5.428, -8.021, 16.388], [-5.427, -1.598, 16.394], [-3.699, -3.204, 17.368], [-7.713, -4.81, 17.368], [-3.697, -6.416, 17.37], [-7.714, -8.02, 17.365], [-7.711, -1.598, 17.37], [-5.998, -3.204, 18.347], [-10.013, -4.811, 18.347], [-6.002, -6.416, 18.338], [-10.014, -8.021, 18.344], [-1.988, -1.598, 18.337], [-8.3, -3.206, 19.386], [-4.287, -4.812, 19.387], [-8.302, -6.416, 19.387], [-4.285, -8.022, 19.387], [-4.288, -1.601, 19.388], [-2.564, -3.206, 20.367], [-6.576, -4.809, 20.37], [-10.589, -6.415, 20.369], [-6.578, -8.02, 20.364], [-6.576, -1.6, 20.37], [-4.865, -3.205, 21.33], [-8.878, -4.804, 21.33], [-4.86, -6.415, 21.325], [-8.883, -8.019, 21.326], [-0.847, -1.597, 21.323]]}}], "notes_on_the_results": {"notes": ["the search could add or remove atoms at the chemical potentials given, as if from a reservoir, and the interface energy includes what that gained; had the two crystals been their only source, with pure elements left over, the same cells would give 2.49 J/m², or less if those elements reacted in turn"]}, "run_times": ["structure search with the learned potential PET-MAD, 4 runs (135 to 190 atoms): 1,058 to 1,338 s each on 16 vCPUs (AMD EPYC).", "r²SCAN relaxation in our DFT code, 3 runs (135 to 165 atoms): 132 to 246 s each on 16 vCPUs (AMD EPYC).", "r²SCAN single point in our DFT code (165 atoms): 691 s on 16 vCPUs (AMD EPYC).", "r²SCAN single point in our DFT code, 2 runs (135 to 156 atoms): 116 to 517 s each on 16 vCPUs (AMD EPYC, Intel Xeon)."]}